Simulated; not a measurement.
{"material": "amorphous SiO₂/largely crystalline HfO₂ with an oxide layer of 50% Ga and 50% Ti", "family": "dipole layers between amorphous silica and largely crystalline hafnia", "design": {"dopant": "Ga", "codopant": "Ti", "share": 50}, "added_cations_1e14_per_cm2": {"Ga": 3.63, "Ti": 3.63}, "method": "Learned potentials made this structure. NEP89 quenched the two films, and PET-MAD relaxed them, and then, with every mass set to 25 u, melted the middle of the stack at 5000 K, held it at 3200 K for 4.5 ps, cooled it to 1400 K in 9 ps and then to 100 K, and relaxed it. r²SCAN at 500 eV (PAW, Γ point, dipole correction) then relaxed it for up to 12 steps, towards 0.12 eV/Å. Atoms tagged 0 stayed where the potentials put them, and those tagged 2 moved as one body. The undoped stacks' and crystalline oxides' values were calculated beforehand in the DFT code, with the same PAW files. A threshold shift is the vacuum step of a blank, which is the same stack with a layer of HfO₂, less this stack's.", "check_against_measurements": "This method missed its check: for six elements, differences between mean shifts were 0.32 V off, where 0.25 was allowed and predicting no change gives 0.44. That supports a large change's direction, and not its size. The other quantities are unchecked. No measured shift was compared for Ga. Measured with Ti alone, in other stacks: about +0.25 V for 1 nm of its oxide (Maeng et al., Applied Physics Letters 96, 082905, 2010).", "limits": "There is no silicon channel, gate metal or fixed charge, and the layer was put at the interface by hand. The potentials have no explicit long-range electrostatics. PET-MAD's energies favour large dipoles more than r²SCAN's do, so it probably exaggerates differences between layers. The slab's free faces can set its gap. The melt's height is fixed by an assumed volume for each oxide, which the added thickness mostly repeats.", "note": "This is one small glass. Its step scatters from glass to glass by 0.6 to 1.2 V, depending on the layer, so only the mean of many is a prediction. A state's shares are as the DFT code divides it among the atoms, and another division would give other shares.", "zero_of_the_shifts": "The blank only adds HfO₂ to HfO₂, which should shift nothing, yet its vacuum step lies 0.26 ± 0.05 V from that of the stack with no layer, for an unknown cause. So the zero of these shifts is unsure by about that much, and those from the blank were mostly more negative than the measured ones.", "threshold_shift_of_all_cells_V": {"mean": 0.102, "standard_error": 0.063, "cells": 127, "mean_from_the_stack_with_no_layer": 0.364}, "r2SCAN": {"vacuum_step_hafnia_less_silica_eV": -1.772, "slab_gap_eV": 3.616, "highest_filled_state_shares": {"O": 0.93, "Si": 0.0, "Hf": 0.03, "Ti": 0.02, "Ga": 0.02}, "lowest_empty_state_shares": {"O": 0.22, "Si": 0.02, "Hf": 0.0, "Ti": 0.76, "Ga": 0.01}, "threshold_shift_V": 0.407, "largest_force_left_eV_per_angstrom": 0.185, "dopants": {"Ga": {"effective_coordination_number": 4.13, "oxygen_bond_angstrom": 1.858, "share_of_its_oxygens_on_Si": 0.31, "share_of_its_oxygens_on_Hf": 0.38}, "Ti": {"effective_coordination_number": 3.86, "oxygen_bond_angstrom": 1.832, "share_of_its_oxygens_on_Si": 0.53, "share_of_its_oxygens_on_Hf": 0.07}}, "Si_O_Si_bridges": 42, "oxygens_on_one_Si": 12, "O_O_bonds": 0}, "structure_from_the_learned_potentials": {"cell_angstrom": [10.5, 10.5, 29.0], "elements": "O O O O O Si Si O Si Si Si Si O O O O O O Si O O O Si O Si Si O Si Si O O O O O O Si O O O O Si O O O O Si Si Si O O O Si Si Si O O O O O O O Si O O O Si O O Si Si O O Hf O O O Hf Hf O O O O Hf O O Hf O O Hf O Hf O O O Hf O O O O O Hf Hf O O O O O O O Hf O O O O O O O Hf Hf Hf Hf O O O O O Hf O O Hf Hf O O Hf Hf O O Hf Hf O Hf Hf O O O Ti O O O O O O Ti O O Ga O Ti O Ga Ga O Ti O Ga O", "tags": "0001110111010010110000111011001110100011000101001010110000100111100011111221121121211121112222111222211222222112111211222111222222121121121112211111111111111111111111", "positions_angstrom": [[0.65, 7.372, 8.756], [7.923, 1.244, 8.984], [8.606, 9.774, 5.971], [4.436, 8.571, 15.177], [3.523, 7.642, 10.54], [7.59, 7.158, 10.084], [7.054, 9.508, 6.414], [6.22, 7.935, 10.456], [7.932, 2.84, 9.377], [4.978, 7.232, 11.21], [3.577, 5.791, 7.346], [4.41, 10.218, 15.005], [9.646, 9.429, 8.279], [1.666, 3.479, 5.419], [8.928, 8.024, 10.238], [0.365, 2.667, 7.517], [10.303, 6.166, 12.42], [1.959, 5.548, 11.136], [6.63, 6.561, 7.149], [2.725, 1.775, 7.041], [2.504, 6.864, 6.747], [7.392, 6.573, 8.594], [3.329, 1.276, 12.582], [2.524, 0.418, 11.464], [8.705, 6.015, 12.598], [6.426, 0.661, 8.722], [5.651, 0.597, 10.135], [9.899, 2.528, 11.755], [10.016, 9.482, 6.711], [9.395, 3.806, 5.647], [0.065, 1.215, 11.118], [9.005, 3.153, 10.54], [7.926, 9.411, 17.73], [0.58, 0.2, 6.528], [6.738, 1.531, 12.416], [1.262, 1.297, 7.531], [8.175, 3.65, 7.96], [7.003, 2.709, 5.72], [6.482, 3.049, 10.158], [4.696, 5.63, 10.856], [0.353, 3.848, 6.371], [1.536, 0.612, 8.959], [5.041, 6.431, 7.438], [4.177, 0.179, 13.47], [3.737, 4.37, 6.6], [8.617, 7.065, 15.359], [5.783, 1.675, 6.03], [3.136, 2.977, 6.035], [9.278, 2.11, 13.226], [4.432, 2.27, 5.302], [4.348, 2.242, 11.733], [7.929, 3.869, 6.373], [3.19, 6.02, 10.269], [1.232, 0.284, 10.529], [6.676, 9.743, 7.987], [6.801, 7.912, 6.244], [5.627, 1.62, 7.664], [6.175, 0.134, 5.588], [5.249, 7.436, 12.794], [0.434, 5.36, 6.987], [0.163, 8.031, 6.294], [10.248, 8.518, 9.47], [5.158, 5.7, 15.117], [8.36, 4.576, 13.24], [5.661, 2.766, 14.663], [0.928, 6.899, 7.2], [2.892, 5.455, 8.778], [7.207, 5.324, 6.262], [5.801, 1.904, 11.127], [1.067, 5.128, 12.387], [2.409, 2.146, 13.531], [6.008, 0.137, 15.303], [10.15, 2.58, 18.287], [1.5, 0.197, 21.685], [10.244, 8.302, 23.695], [4.964, 6.645, 18.049], [6.643, 7.9, 18.433], [3.247, 1.614, 22.168], [9.733, 7.956, 16.097], [10.306, 1.328, 19.943], [6.749, 0.244, 23.64], [1.896, 5.094, 13.765], [10.245, 6.862, 22.171], [4.951, 9.121, 18.056], [5.311, 3.966, 17.638], [8.554, 5.261, 19.568], [4.996, 7.977, 21.881], [1.6, 9.109, 17.665], [1.512, 10.468, 19.575], [3.156, 9.277, 19.821], [4.997, 9.45, 23.27], [8.508, 5.448, 21.685], [3.246, 0.244, 23.641], [8.493, 7.974, 21.883], [3.263, 2.666, 18.084], [3.245, 1.339, 20.039], [7.111, 7.805, 15.799], [6.743, 8.303, 23.698], [4.996, 2.728, 21.878], [6.748, 5.493, 23.64], [4.997, 4.2, 23.268], [1.453, 5.145, 19.541], [8.461, 6.806, 18.199], [10.249, 5.493, 23.645], [3.247, 5.495, 23.643], [3.247, 8.304, 23.696], [8.508, 0.197, 21.685], [1.499, 5.447, 21.686], [10.249, 0.242, 23.643], [10.338, 7.762, 18.08], [10.22, 4.077, 19.874], [8.497, 2.726, 21.883], [5.042, 1.5, 18.139], [6.726, 9.297, 19.906], [10.176, 9.327, 19.381], [1.496, 7.975, 21.884], [1.548, 6.6, 18.053], [3.28, 7.873, 18.391], [3.245, 6.865, 22.17], [6.744, 6.864, 22.171], [1.497, 9.45, 23.27], [8.285, 7.152, 13.732], [6.693, 6.6, 20.031], [1.863, 1.176, 18.012], [5.001, 0.201, 21.685], [10.249, 3.053, 23.692], [8.497, 9.448, 23.27], [6.745, 3.054, 23.694], [1.5, 2.725, 21.881], [1.499, 4.199, 23.27], [8.412, 10.46, 19.545], [3.249, 3.053, 23.695], [6.698, 1.341, 20.07], [5.028, 5.255, 19.531], [6.746, 1.616, 22.169], [10.306, 6.595, 19.943], [8.336, 1.404, 18.194], [8.5, 4.199, 23.27], [4.944, 0.045, 19.573], [10.338, 1.159, 16.707], [6.783, 2.667, 18.455], [10.248, 1.612, 22.168], [4.998, 5.45, 21.684], [3.275, 6.595, 20.01], [1.37, 3.688, 18.059], [9.081, 3.915, 14.773], [3.358, 4.079, 19.539], [0.495, 3.655, 12.077], [0.672, 9.267, 10.54], [8.056, 2.651, 15.472], [3.212, 3.452, 16.095], [0.25, 3.17, 15.128], [5.552, 7.291, 14.554], [8.849, 5.506, 15.691], [8.42, 0.158, 14.744], [2.035, 3.508, 14.645], [3.371, 0.336, 16.035], [6.954, 1.632, 14.221], [7.808, 6.056, 11.258], [1.583, 0.072, 16.415], [4.955, 4.021, 15.782], [6.723, 4.093, 19.849], [10.042, 1.158, 14.873], [0.828, 10.482, 14.702], [7.542, 9.729, 16.001], [8.531, 3.86, 18.039]]}, "structure_after_r2SCAN": {"cell_angstrom": [10.5, 10.5, 29.0], "elements": "O O O O O Si Si O Si Si Si Si O O O O O O Si O O O Si O Si Si O Si Si O O O O O O Si O O O O Si O O O O Si Si Si O O O Si Si Si O O O O O O O Si O O O Si O O Si Si O O Hf O O O Hf Hf O O O O Hf O O Hf O O Hf O Hf O O O Hf O O O O O Hf Hf O O O O O O O Hf O O O O O O O Hf Hf Hf Hf O O O O O Hf O O Hf Hf O O Hf Hf O O Hf Hf O Hf Hf O O O Ti O O O O O O Ti O O Ga O Ti O Ga Ga O Ti O Ga O", "tags": "0001110111010010110000111011001110100011000101001010110000100111100011111221121121211121112222111222211222222112111211222111222222121121121112211111111111111111111111", "positions_angstrom": [[0.65, 7.372, 8.756], [7.923, 1.244, 8.984], [8.606, 9.774, 5.971], [3.954, 8.64, 15.029], [3.52, 7.727, 10.368], [7.554, 7.236, 10.037], [7.054, 9.508, 6.414], [6.245, 8.125, 10.378], [7.886, 2.849, 9.351], [4.98, 7.408, 11.065], [3.577, 5.791, 7.346], [4.038, 10.283, 15.011], [9.646, 9.429, 8.279], [1.666, 3.479, 5.419], [8.917, 8.043, 10.233], [0.365, 2.667, 7.517], [10.272, 6.175, 11.878], [2.246, 5.602, 11.339], [6.63, 6.561, 7.149], [2.725, 1.775, 7.041], [2.504, 6.864, 6.747], [7.392, 6.573, 8.594], [3.198, 1.412, 12.539], [2.453, 0.439, 11.488], [8.734, 6.032, 12.349], [6.426, 0.661, 8.722], [5.615, 0.628, 10.124], [9.952, 2.557, 11.596], [10.016, 9.482, 6.711], [9.395, 3.806, 5.647], [-0.023, 1.177, 10.98], [8.936, 3.186, 10.508], [7.544, 9.276, 17.528], [0.58, 0.2, 6.528], [6.576, 1.68, 12.404], [1.262, 1.297, 7.531], [8.175, 3.65, 7.96], [7.003, 2.709, 5.72], [6.414, 3.075, 10.086], [4.818, 5.793, 10.732], [0.353, 3.848, 6.371], [1.536, 0.612, 8.959], [5.041, 6.431, 7.438], [4.138, 0.426, 13.501], [3.737, 4.37, 6.6], [8.289, 7.008, 15.088], [5.783, 1.675, 6.03], [3.136, 2.977, 6.035], [9.445, 2.19, 13.105], [4.432, 2.27, 5.302], [4.213, 2.33, 11.632], [7.929, 3.869, 6.373], [3.265, 6.076, 10.227], [1.2, 0.265, 10.505], [6.676, 9.743, 7.987], [6.801, 7.912, 6.244], [5.627, 1.62, 7.664], [6.175, 0.134, 5.588], [5.116, 7.663, 12.665], [0.434, 5.36, 6.987], [0.163, 8.031, 6.294], [10.246, 8.512, 9.468], [4.609, 5.742, 14.876], [8.545, 4.57, 12.993], [5.21, 2.828, 14.656], [0.928, 6.899, 7.2], [2.892, 5.455, 8.778], [7.207, 5.324, 6.262], [5.688, 1.975, 11.063], [0.983, 5.128, 12.195], [2.219, 2.247, 13.458], [5.602, 0.142, 15.488], [9.683, 2.511, 17.951], [0.99, 0.154, 21.457], [9.735, 8.259, 23.467], [4.467, 6.637, 17.821], [6.156, 7.863, 18.258], [2.738, 1.57, 21.94], [9.34, 7.874, 15.933], [9.779, 1.295, 19.682], [6.239, 0.2, 23.412], [1.283, 5.067, 13.78], [9.736, 6.819, 21.943], [4.47, 9.105, 17.857], [4.91, 4.03, 17.476], [8.062, 5.173, 19.339], [4.486, 7.933, 21.653], [1.104, 9.088, 17.477], [0.992, 10.437, 19.351], [2.656, 9.258, 19.601], [4.487, 9.406, 23.042], [7.998, 5.405, 21.458], [2.737, 0.201, 23.413], [7.984, 7.931, 21.656], [2.729, 2.61, 17.928], [2.719, 1.304, 19.805], [6.76, 7.768, 15.381], [6.233, 8.259, 23.47], [4.487, 2.685, 21.65], [6.238, 5.45, 23.412], [4.487, 4.156, 23.04], [0.953, 5.106, 19.327], [7.953, 6.729, 17.997], [9.74, 5.45, 23.417], [2.737, 5.451, 23.415], [2.738, 8.261, 23.468], [7.998, 0.153, 21.458], [0.989, 5.403, 21.458], [9.739, 0.199, 23.415], [9.823, 7.721, 17.922], [9.708, 4.019, 19.618], [7.988, 2.682, 21.655], [4.53, 1.514, 17.957], [6.244, 9.275, 19.686], [9.688, 9.28, 19.226], [0.986, 7.932, 21.656], [1.043, 6.574, 17.862], [2.777, 7.844, 18.189], [2.736, 6.821, 21.942], [6.235, 6.82, 21.943], [0.988, 9.406, 23.042], [8.392, 7.157, 13.482], [6.172, 6.568, 19.819], [1.265, 1.188, 17.793], [4.492, 0.158, 21.457], [9.739, 3.009, 23.464], [7.988, 9.405, 23.042], [6.236, 3.01, 23.466], [0.99, 2.682, 21.653], [0.99, 4.155, 23.042], [7.934, 10.441, 19.315], [2.74, 3.01, 23.467], [6.217, 1.304, 19.846], [4.543, 5.221, 19.302], [6.236, 1.572, 21.942], [9.793, 6.541, 19.74], [7.802, 1.333, 17.914], [7.991, 4.155, 23.042], [4.451, 0.017, 19.348], [9.776, 0.908, 16.467], [6.296, 2.638, 18.245], [9.739, 1.569, 21.94], [4.488, 5.406, 21.456], [2.785, 6.566, 19.79], [0.882, 3.661, 17.886], [8.808, 3.864, 14.625], [2.873, 4.052, 19.338], [0.624, 3.651, 11.663], [0.687, 9.239, 10.539], [7.718, 2.513, 15.095], [2.759, 3.491, 16.018], [-0.14, 3.136, 15.339], [5.07, 7.351, 14.417], [8.308, 5.442, 15.47], [7.93, 0.034, 14.418], [1.56, 3.472, 14.604], [2.862, 0.382, 15.891], [6.357, 1.585, 14.191], [7.657, 6.08, 11.158], [1.062, 0.005, 16.201], [4.457, 4.126, 15.674], [6.253, 4.047, 19.662], [9.556, 0.992, 14.605], [0.432, 10.412, 14.443], [7.205, 9.666, 15.807], [8.041, 3.789, 17.772]]}, "run_times": ["melt and quench of 2 cells with the learned potential PET-MAD, 64 runs (166 atoms): 3,446 to 5,649 s each on 4 vCPUs (AMD EPYC).", "r²SCAN relaxation, 128 runs (166 atoms): 92 to 744 s each on 16 vCPUs (AMD EPYC, Intel Xeon).", "HSE06 single point, 4 runs (166 atoms): 446 to 1,304 s each on 16 vCPUs (AMD EPYC, Intel Xeon)."]}